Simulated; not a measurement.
{"series": "Ir at the interfaces of Mo (bcc)", "what_changes": "the other material or the faces that meet", "about": "These values are gathered from the members' own records, and the series may have further members that aren't given here. A pair of members is compared in the methods that have both. The methods disagree on it if two put it in opposite orders, each by more than any stated margin, and it's otherwise too close to tell if one is within that margin. Signs are counted likewise. A percentage is null where the mean size is within the margin. Agreement between methods doesn't show that they're right.", "quantities": [{"quantity": "segregation energy, in eV: the guest's lowest form at the interface less its lowest in the bulk, so negative where it's bound", "methods_and_checks": ["r²SCAN relaxations, from a learned potential's search, with the other methods as single points on those structures, scaled to their own lattices. They're at 0 K, with one guest in a small periodic cell. In our tests on 6 cases at interfaces, twice the area moved the lowest segregation energy by 0.04 eV on average (8% of the mean size, and at most 0.11 eV), and the change in the work of separation by 0.07 eV on average (8% of the mean size, and at most 0.18 eV). Harder searches on other potentials found a form over 0.05 eV lower, in the bulk or at the interface, in none of 20 random cases, and on the faces in 4 of 20. None of those tests had a compound wire or SiO2. Too few measurements could be compared to pass or fail our segregation energies at interfaces. Against the only one, a loosely measured enthalpy at Al's interface with Al₂O₃, r²SCAN bound the guest too weakly, by 57% of the measured size."], "members": [{"member": "coincidence interface of Mo(110) with Al-terminated α-Al2O3(0001)", "r²SCAN": -1.26, "PBEsol": -1.21, "RPBE": -1.18}, {"member": "coincidence interface of Mo(001) with TiN(001)", "r²SCAN": -2.59, "PBEsol": -2.36, "RPBE": -2.33}], "agreement": {"margin": 0.05, "all methods": {"on_each_member's_sign": {"agree": 2, "disagree": 0}, "on_each_pair's_order": {"agree": 1, "disagree": 0}}, "PBEsol against r²SCAN": {"on_each_member's_sign": {"agree": 2, "disagree": 0}, "on_each_pair's_order": {"agree": 1, "disagree": 0}, "mean_difference": 0.14, "mean_absolute_difference_as_percent_of_the_mean_size": 7.3, "mean_absolute_difference_in_changes_between_members_as_percent_of_their_mean_size": 13.5}, "RPBE against r²SCAN": {"on_each_member's_sign": {"agree": 2, "disagree": 0}, "on_each_pair's_order": {"agree": 1, "disagree": 0}, "mean_difference": 0.17, "mean_absolute_difference_as_percent_of_the_mean_size": 8.8, "mean_absolute_difference_in_changes_between_members_as_percent_of_their_mean_size": 13.5}}}, {"quantity": "change in the ideal work of separation, in eV for each guest, when the interface is parted into two free faces, with the guest on the face of the wire", "methods_and_checks": ["r²SCAN relaxations, from a learned potential's search, with the other methods as single points on those structures, scaled to their own lattices. They're at 0 K, with one guest in a small periodic cell. In our tests on 6 cases at interfaces, twice the area moved the lowest segregation energy by 0.04 eV on average (8% of the mean size, and at most 0.11 eV), and the change in the work of separation by 0.07 eV on average (8% of the mean size, and at most 0.18 eV). Harder searches on other potentials found a form over 0.05 eV lower, in the bulk or at the interface, in none of 20 random cases, and on the faces in 4 of 20. None of those tests had a compound wire or SiO2. This sort missed its lab check, of the sign of a guest's effect on adhesion. With the guest in the lowest form that counted on either face, r²SCAN (in some cases r²SCAN+rVV10) had the right sign in 12 of 13 cases where it lowers a measured adhesion, and in 6 of 11 where it raises one (3 of 11 before we found values on oxides' faces unsound, and stopped counting them). With the guest kept on the wire's face those were 9 of 13 and 9 of 11. Most of the measurements are loose, and a bare face can be far more reactive than a real one."], "members": [{"member": "coincidence interface of Mo(110) with Al-terminated α-Al2O3(0001)", "r²SCAN": -0.02, "PBEsol": 0.03, "RPBE": -0.1}, {"member": "coincidence interface of Mo(001) with TiN(001)", "note": "In r²SCAN, on the faces, the final single point has forces of up to 0.36 eV/Å, so the form may lie somewhat lower.", "r²SCAN": 1.33, "PBEsol": 1.14, "RPBE": 1.1}], "agreement": {"margin": 0.05, "all methods": {"on_each_member's_sign": {"agree": 1, "disagree": 0, "too_close_to_tell": 1}, "on_each_pair's_order": {"agree": 1, "disagree": 0}}, "PBEsol against r²SCAN": {"on_each_member's_sign": {"agree": 1, "disagree": 0, "too_close_to_tell": 1}, "on_each_pair's_order": {"agree": 1, "disagree": 0}, "mean_difference": -0.07, "mean_absolute_difference_as_percent_of_the_mean_size": 17.8, "mean_absolute_difference_in_changes_between_members_as_percent_of_their_mean_size": 17.8}, "RPBE against r²SCAN": {"on_each_member's_sign": {"agree": 1, "disagree": 0, "too_close_to_tell": 1}, "on_each_pair's_order": {"agree": 1, "disagree": 0}, "mean_difference": -0.155, "mean_absolute_difference_as_percent_of_the_mean_size": 23.0, "mean_absolute_difference_in_changes_between_members_as_percent_of_their_mean_size": 11.1}}}]}